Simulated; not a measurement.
{"formula": "YCuSi", "space_group": "P6_3/mmc", "property": "phonon-limited electrical resistivity", "method": {"name": "Harmonic phonons and their coupling to the electrons by linear response in r²SCAN, without spin–orbit coupling, and then the Boltzmann equation, whose result our own script scales to the converged plasma energy", "program": "our DFT code", "known_error": "In our tests it gave 0.35 to 1.6 times the measured resistivities of 37 compounds, and typically 0.85 times."}, "notes": ["The mesh of phonons stands for a supercell 12 Å wide. The electrons' smearing of 0.4 eV, with which the phonons were calculated, can hide a weak charge-density wave. For the sums over the Fermi surface, the phonons and their coupling were interpolated onto a much denser mesh.", "The resistivity that is given without an axis is the inverse of the conductivity's mean over directions, the mean free path is a mean too, and the plasma energy a root mean square.", "In our tests on 20 superconductors, λ in r²SCAN was typically 1.5 times the value inferred from experiment."], "caution": "Some of these results are doubtful; see the notes after them.", "structure": {"cell": {"a": 4.098, "c": 7.678}, "sites": [["Y", "2a", 0, 0, 0], ["Cu", "2c", "1/3", "2/3", 0.25], ["Si", "2d", "1/3", "2/3", 0.75]], "relaxed_in": "r²SCAN", "starting_structure": "a measured one from the Crystallography Open Database"}, "values": {"resistivity_300K_microohm_cm": 46, "resistivity_by_axis_300K_microohm_cm": {"a": 36, "c": 93}, "resistivity_rise_300K_percent_per_K": 0.37, "resistivity_77K_microohm_cm": 6.2, "resistivity_of_8nm_wire_along_best_of_three_axes_300K_microohm_cm": 67, "current_weighted_mean_free_path_300K_nm": 8.5, "drude_lifetime_300K_fs": 13, "electronic_thermal_conductivity_by_wiedemann_franz_300K_W_per_m_K": 16, "plasma_energy_eV": 2.8, "plasma_energy_by_axis_eV": {"a": 3.2, "c": 2.0}, "root_mean_square_fermi_speed_1e6_m_per_s": 0.35, "states_of_both_spins_at_fermi_level_per_eV_per_atom": 0.46, "electron_phonon_coupling_lambda": 0.32, "transport_electron_phonon_coupling": 0.35, "phonon_energy_below_which_half_of_the_transport_coupling_lies_meV": 19, "phonon_energy_below_which_half_of_the_resistivity_at_77K_lies_meV": 17}, "ground_state": {"method": "r²SCAN", "program": "our DFT code", "energy_above_hull_meV_per_atom": 0, "magnetic_order": "none"}, "notes_on_the_results": {"notes": ["The density of states is averaged over much less than 0.1 eV, and a mean over that range differs from it.", "In μΩ cm, the resistivity is 1207 times the transport coupling, λ_tr, over the square of the plasma energy in eV, times 0.94 for how fully 300 K excites the phonons, and times 0.92 for the rest: the current favours the states that scatter least, and the bands change within kT of the Fermi level. The rise with temperature and the value at 77 K are by Ziman's formula, which at 77 K lay 10 to 80% above the full Boltzmann equation in our tests.", "The wire is a square one along a, the best of three directions at right angles, whose walls scatter every electron diffusely. Wires in other directions may differ: in our two tests on cubic metals, they gave up to 7% more in NiAl, and about twice as much in ReO₃.", "The mean free path isn't scaled to the converged plasma energy, and its convergence with the mesh for the Fermi surface wasn't checked. With an eighth of the points on the mesh for the Fermi surface, the resistivity comes out 1% higher, and changes by up to 5% along single directions, and the wire's differs by 16%. The full mesh's density of states is within 3% of the converged one. The phonons' own mesh wasn't refined. At q = (0.5, 0, 0) and q = (0.5, 0, 0.5) in the reciprocal axes of the cell that is given, where a distortion would double the primitive cell, the phonons are merely interpolated, so an instability there could be missed.", "The remaining notes are on the crystal's structure and ground state.", "An estimate puts this formula's other structure higher. It rests on a stored DFT result in ABINIT's r²SCAN, shifted by a fit to the scale of our DFT code's r²SCAN. Only the shift depends on a structure that a learned potential relaxed."]}, "run_times": {"this_property": ["Our DFT code, r²SCAN single point, 2 runs (6 atoms): 6 s (108 k-points) and 8 s (1,008 k-points) on 4 vCPUs (AMD EPYC).", "Our DFT code, r²SCAN relaxation (6 atoms, 405 k-points, 2 steps): 7 s on 4 vCPUs (AMD EPYC).", "Our DFT code, r²SCAN DFPT electron–phonon coupling with its ground state, Boltzmann resistivity and Eliashberg equations (6 atoms, 486 k-points, 18-point q-mesh, 9,216-point fine k- and q-mesh): 19 min on 60 vCPUs (Intel Xeon).", "Together these used 19 vCPU-hours."]}}